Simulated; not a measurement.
{"material": "amorphous SiO₂/largely crystalline HfO₂ with an oxide layer of 75% P and 25% Ge", "family": "dipole layers between amorphous silica and largely crystalline hafnia", "design": {"dopant": "P", "codopant": "Ge", "share": 25}, "added_cations_1e14_per_cm2": {"Ge": 1.81, "P": 5.44}, "method": "Learned potentials made this structure. NEP89 quenched the two films, and PET-MAD relaxed them, and then, with every mass set to 25 u, melted the middle of the stack at 5000 K, held it at 3200 K for 4.5 ps, cooled it to 1400 K in 9 ps and then to 100 K, and relaxed it. r²SCAN at 500 eV (PAW, Γ point, dipole correction) then relaxed it for up to 12 steps, towards 0.12 eV/Å. Atoms tagged 0 stayed where the potentials put them, and those tagged 2 moved as one body. The undoped stacks' and crystalline oxides' values were calculated beforehand in the DFT code, with the same PAW files. A threshold shift is the vacuum step of a blank, which is the same stack with a layer of HfO₂, less this stack's. In trials with P alone, no chain of bonds joined the silica to the hafnia in 3 of 16 cells. The shift of such a cell is that of two separate faces with the oxide between them, and not of a bonded gate stack.", "check_against_measurements": "This method missed its check: for six elements, differences between mean shifts were 0.32 V off, where 0.25 was allowed and predicting no change gives 0.44. That supports a large change's direction, and not its size. The other quantities are unchecked. No measured shift was compared for Ge. No measured shift was compared for P.", "limits": "There is no silicon channel, gate metal or fixed charge, and the layer was put at the interface by hand. The potentials have no explicit long-range electrostatics. PET-MAD's energies favour large dipoles more than r²SCAN's do, so it probably exaggerates differences between layers. The slab's free faces can set its gap. The melt's height is fixed by an assumed volume for each oxide, which the added thickness mostly repeats.", "note": "This is one small glass. Its step scatters from glass to glass by 0.6 to 1.2 V, depending on the layer, so only the mean of many is a prediction. A state's shares are as the DFT code divides it among the atoms, and another division would give other shares.", "zero_of_the_shifts": "The blank only adds HfO₂ to HfO₂, which should shift nothing, yet its vacuum step lies 0.26 ± 0.05 V from that of the stack with no layer, for an unknown cause. So the zero of these shifts is unsure by about that much, and those from the blank were mostly more negative than the measured ones. This layer's mean shift is negative from the blank and positive from the stack with no layer, so the calculation doesn't show which way it moves a threshold.", "threshold_shift_of_all_cells_V": {"mean": -0.185, "standard_error": 0.107, "cells": 119, "mean_from_the_stack_with_no_layer": 0.08}, "r2SCAN": {"vacuum_step_hafnia_less_silica_eV": -3.05, "slab_gap_eV": 2.497, "highest_filled_state_shares": {"O": 0.95, "Si": 0.05, "Hf": 0.0, "P": 0.0, "Ge": 0.0}, "lowest_empty_state_shares": {"O": 0.4, "Si": 0.0, "Hf": 0.59, "P": 0.01, "Ge": 0.0}, "threshold_shift_V": 1.755, "largest_force_left_eV_per_angstrom": 0.045, "dopants": {"Ge": {"effective_coordination_number": 3.9, "oxygen_bond_angstrom": 1.758, "share_of_its_oxygens_on_Si": 0.25, "share_of_its_oxygens_on_Hf": 0.62}, "P": {"effective_coordination_number": 3.87, "oxygen_bond_angstrom": 1.534, "share_of_its_oxygens_on_Si": 0.14, "share_of_its_oxygens_on_Hf": 0.64}}, "Si_O_Si_bridges": 46, "oxygens_on_one_Si": 5, "O_O_bonds": 0}, "structure_from_the_learned_potentials": {"cell_angstrom": [10.5, 10.5, 30.0], "elements": "O O Si O O O O Si O O O Si O O O Si O Si Si O O O O O O O Si O Si Si O O O Si O O Si O Si O Si O O O O Si O O Si O Si O O O O Si O O Si O O Si Si O O Si Si O Si Si O O O O Hf O O O O O O O O O Hf Hf O Hf Hf O O Hf O Hf O O O Hf O Hf Hf O O O O O O Hf Hf O O O Hf Hf O O Hf O Hf O O Hf O O O Hf O O O O Hf Hf O Hf O O O Hf O O O O Hf Hf O O O P O O O O P Ge O O O O P Ge O O O P P O O O O P O", "tags": "100010011000011001001011001001101010111110011001111100111000010011110011221211122212221211122112112121212221221112121211222212211112221121112121111111111111111111111111111", "positions_angstrom": [[6.451, 9.085, 9.894], [10.329, 9.98, 5.46], [3.38, 1.358, 6.163], [6.757, 5.049, 8.357], [0.406, 9.134, 10.052], [6.169, 8.656, 5.659], [4.841, 9.188, 7.842], [3.544, 8.952, 11.894], [5.5, 5.178, 12.723], [3.032, 5.545, 5.234], [8.821, 7.913, 5.536], [7.364, 7.682, 6.203], [7.902, 3.769, 6.388], [8.503, 7.432, 10.096], [1.608, 2.167, 12.745], [0.332, 0.782, 6.278], [10.494, 8.426, 7.568], [4.192, 2.076, 9.182], [10.331, 9.633, 8.657], [9.469, 2.91, 8.384], [9.499, 3.784, 11.039], [4.723, 3.605, 8.984], [5.396, 6.07, 10.334], [5.264, 0.875, 9.447], [10.488, 4.592, 6.68], [1.016, 7.548, 5.269], [10.317, 3.424, 9.681], [3.54, 8.05, 5.897], [9.413, 3.357, 6.823], [5.631, 6.618, 11.892], [8.401, 3.261, 15.784], [0.295, 0.471, 7.882], [0.73, 2.222, 10.172], [10.304, 8.426, 5.938], [4.507, 7.689, 12.318], [1.853, 0.997, 5.842], [0.698, 9.367, 11.726], [7.08, 7.325, 12.21], [1.864, 1.679, 11.165], [7.697, 3.78, 12.982], [0.897, 1.158, 13.834], [9.912, 2.078, 5.956], [6.963, 6.157, 5.899], [6.543, 3.78, 10.736], [0.774, 4.65, 9.153], [3.625, 4.202, 6.001], [1.872, 6.428, 7.4], [2.026, 8.429, 12.144], [7.796, 8.555, 9.184], [3.904, 9.259, 10.333], [5.808, 4.662, 9.597], [0.403, 10.323, 13.172], [3.558, 1.579, 7.77], [3.666, 2.724, 5.311], [3.256, 2.18, 10.509], [5.084, 9.747, 9.356], [3.961, 10.316, 12.795], [4.324, 0.111, 5.696], [2.386, 6.914, 5.916], [5.187, 4.408, 6.368], [7.48, 7.823, 7.802], [8.664, 7.41, 11.712], [4.714, 9.126, 6.24], [2.556, 3.998, 7.224], [9.742, 8.513, 12.146], [9.068, 4.441, 12.445], [6.22, 3.766, 12.325], [10.115, 1.923, 14.585], [6.7, 4.818, 6.745], [1.29, 4.928, 7.636], [9.234, 5.998, 12.248], [8.723, 9.845, 8.9], [6.472, 5.653, 24.701], [1.222, 8.407, 22.94], [2.906, 3.405, 19.113], [1.214, 5.679, 22.749], [3.883, 5.281, 18.676], [2.83, 2.547, 17.078], [8.075, 5.089, 19.221], [4.726, 8.409, 22.929], [4.724, 0.434, 22.744], [6.472, 0.403, 24.696], [9.897, 4.239, 21.119], [2.969, 5.654, 24.695], [9.974, 9.527, 23.238], [8.22, 1.69, 24.334], [2.61, 4.133, 20.978], [8.221, 6.938, 24.331], [1.498, 0.311, 20.716], [2.977, 1.564, 20.05], [1.008, 10.079, 18.781], [4.722, 1.691, 24.327], [4.72, 3.157, 22.938], [4.454, 7.914, 20.732], [10.119, 6.58, 15.459], [9.972, 8.091, 24.766], [7.767, 7.196, 16.006], [7.259, 10.007, 19.498], [6.47, 8.094, 24.753], [5.007, 1.205, 20.463], [4.722, 6.944, 24.322], [2.884, 6.838, 20.956], [6.47, 2.844, 24.762], [7.146, 1.446, 20.365], [1.218, 3.154, 22.938], [9.969, 5.65, 24.701], [8.228, 8.404, 22.94], [10.175, 8.41, 19.458], [9.967, 4.273, 23.231], [9.968, 2.842, 24.758], [6.01, 6.611, 20.36], [1.383, 7.064, 18.891], [8.416, 3.176, 20.295], [2.968, 4.275, 23.231], [10.067, 6.818, 20.7], [2.975, 8.093, 24.752], [5.689, 10.338, 16.55], [9.975, 0.401, 24.71], [0.614, 5.751, 17.131], [10.369, 9.575, 21.08], [2.969, 2.843, 24.758], [2.975, 9.526, 23.227], [8.227, 0.428, 22.753], [4.723, 5.678, 22.745], [1.201, 4.546, 18.752], [1.22, 1.69, 24.33], [2.976, 0.402, 24.695], [5.438, 0.231, 18.785], [9.446, 9.116, 15.793], [6.032, 9.534, 21.032], [5.93, 4.881, 19.084], [6.472, 4.275, 23.232], [8.218, 3.15, 22.938], [1.219, 6.94, 24.33], [8.177, 8.216, 19.927], [6.813, 4.221, 21.04], [8.219, 5.678, 22.749], [1.287, 5.658, 20.62], [7.082, 1.367, 16.856], [4.066, 8.131, 18.746], [1.217, 0.432, 22.749], [0.024, 1.602, 19.767], [6.478, 9.526, 23.227], [8.055, 6.327, 20.763], [9.142, 10.294, 18.672], [5.468, 8.311, 15.973], [9.692, 7.33, 17.64], [10.402, 0.721, 18.458], [5.456, 2.385, 12.669], [6.079, 6.472, 17.647], [9.926, 4.204, 13.854], [1.763, 0.121, 11.186], [9.843, 3.33, 15.117], [4.851, 1.063, 13.611], [0.049, 1.37, 17.173], [6.958, 8.935, 17.667], [5.965, 0.278, 14.665], [3.09, 9.621, 21.102], [6.52, 7.65, 16.85], [3.086, 6.834, 18.202], [4.939, 3.076, 19.552], [3.974, 2.112, 14.845], [6.498, 3.777, 17.346], [3.06, 1.535, 15.968], [9.31, 7.704, 16.111], [8.558, 2.752, 18.293], [1.836, 1.006, 15.19], [3.747, 0.288, 16.558], [0.273, 3.963, 16.127], [7.602, 2.768, 17.107], [2.396, 6.42, 16.648]]}, "structure_after_r2SCAN": {"cell_angstrom": [10.5, 10.5, 30.0], "elements": "O O Si O O O O Si O O O Si O O O Si O Si Si O O O O O O O Si O Si Si O O O Si O O Si O Si O Si O O O O Si O O Si O Si O O O O Si O O Si O O Si Si O O Si Si O Si Si O O O O Hf O O O O O O O O O Hf Hf O Hf Hf O O Hf O Hf O O O Hf O Hf Hf O O O O O O Hf Hf O O O Hf Hf O O Hf O Hf O O Hf O O O Hf O O O O Hf Hf O Hf O O O Hf O O O O Hf Hf O O O P O O O O P Ge O O O O P Ge O O O P P O O O O P O", "tags": "100010011000011001001011001001101010111110011001111100111000010011110011221211122212221211122112112121212221221112121211222212211112221121112121111111111111111111111111111", "positions_angstrom": [[6.485, 9.059, 9.91], [10.329, 9.98, 5.46], [3.38, 1.358, 6.163], [6.757, 5.049, 8.357], [0.438, 9.082, 10.017], [6.169, 8.656, 5.659], [4.841, 9.188, 7.842], [3.613, 8.837, 11.842], [5.571, 5.086, 12.72], [3.032, 5.545, 5.234], [8.821, 7.913, 5.536], [7.364, 7.682, 6.203], [7.902, 3.769, 6.388], [8.52, 7.361, 10.076], [1.793, 2.019, 12.704], [0.332, 0.782, 6.278], [10.494, 8.426, 7.568], [4.232, 2.057, 9.154], [10.331, 9.633, 8.657], [9.469, 2.91, 8.384], [9.506, 3.727, 10.973], [4.723, 3.605, 8.984], [5.407, 6.028, 10.349], [5.296, 0.848, 9.438], [10.488, 4.592, 6.68], [1.016, 7.548, 5.269], [10.367, 3.368, 9.652], [3.54, 8.05, 5.897], [9.413, 3.357, 6.823], [5.69, 6.536, 11.898], [8.704, 3.039, 15.602], [0.295, 0.471, 7.882], [0.747, 2.149, 10.182], [10.304, 8.426, 5.938], [4.574, 7.606, 12.338], [1.853, 0.997, 5.842], [0.778, 9.245, 11.657], [7.142, 7.23, 12.207], [1.934, 1.583, 11.097], [7.779, 3.723, 12.98], [1.16, 0.932, 13.738], [9.912, 2.078, 5.956], [6.963, 6.157, 5.899], [6.632, 3.778, 10.693], [0.82, 4.601, 9.158], [3.625, 4.202, 6.001], [1.872, 6.428, 7.4], [2.1, 8.301, 12.062], [7.82, 8.517, 9.19], [3.967, 9.169, 10.302], [5.826, 4.642, 9.586], [0.546, 10.141, 13.111], [3.558, 1.579, 7.77], [3.666, 2.724, 5.311], [3.304, 2.141, 10.477], [5.128, 9.719, 9.341], [4.028, 10.203, 12.752], [4.324, 0.111, 5.696], [2.386, 6.914, 5.916], [5.187, 4.408, 6.368], [7.48, 7.823, 7.802], [8.718, 7.316, 11.684], [4.714, 9.126, 6.24], [2.556, 3.998, 7.224], [9.81, 8.405, 12.104], [9.142, 4.354, 12.387], [6.322, 3.705, 12.274], [10.386, 1.681, 14.487], [6.7, 4.818, 6.745], [1.29, 4.928, 7.636], [9.297, 5.916, 12.262], [8.736, 9.823, 8.944], [7.013, 5.227, 24.39], [1.763, 7.981, 22.63], [3.402, 3.055, 18.864], [1.754, 5.253, 22.438], [4.387, 4.938, 18.409], [3.17, 2.168, 16.944], [8.557, 4.719, 18.936], [5.266, 7.982, 22.618], [5.265, 0.007, 22.433], [7.013, -0.024, 24.386], [10.42, 3.841, 20.818], [3.51, 5.228, 24.384], [10.515, 9.1, 22.927], [8.761, 1.264, 24.022], [3.12, 3.785, 20.718], [8.762, 6.512, 24.02], [2.035, -0.07, 20.413], [3.481, 1.222, 19.825], [1.504, 9.732, 18.484], [5.263, 1.265, 24.016], [5.261, 2.731, 22.627], [4.988, 7.569, 20.382], [10.676, 6.342, 15.174], [10.512, 7.665, 24.454], [8.279, 6.877, 15.681], [7.746, 9.63, 19.178], [7.01, 7.668, 24.442], [5.52, 0.841, 20.18], [5.262, 6.517, 24.011], [3.425, 6.496, 20.672], [7.01, 2.418, 24.451], [7.631, 1.062, 20.092], [1.758, 2.728, 22.627], [10.51, 5.223, 24.39], [8.768, 7.977, 22.629], [10.684, 8.055, 19.147], [10.508, 3.847, 22.92], [10.509, 2.416, 24.447], [6.542, 6.262, 20.079], [1.924, 6.755, 18.578], [8.932, 2.791, 20.013], [3.509, 3.849, 22.92], [10.587, 6.441, 20.378], [3.516, 7.667, 24.441], [6.078, 9.983, 16.24], [10.516, -0.025, 24.399], [1.13, 5.44, 16.831], [10.923, 9.161, 20.795], [3.51, 2.417, 24.447], [3.516, 9.1, 22.916], [8.768, 0.002, 22.442], [5.264, 5.252, 22.434], [1.726, 4.238, 18.48], [1.761, 1.264, 24.019], [3.517, -0.024, 24.384], [5.901, -0.133, 18.501], [9.932, 8.83, 15.669], [6.551, 9.14, 20.726], [6.412, 4.523, 18.825], [7.012, 3.849, 22.921], [8.759, 2.724, 22.627], [1.759, 6.514, 24.018], [8.695, 7.862, 19.636], [7.329, 3.832, 20.757], [8.76, 5.252, 22.438], [1.828, 5.33, 20.318], [7.527, 0.975, 16.579], [4.597, 7.775, 18.406], [1.758, 0.006, 22.438], [0.508, 1.228, 19.528], [7.019, 9.1, 22.916], [8.585, 5.961, 20.463], [9.638, 9.939, 18.418], [5.964, 7.959, 15.646], [10.155, 6.932, 17.384], [10.884, 0.373, 18.202], [5.611, 2.271, 12.525], [6.594, 6.108, 17.319], [10.126, 3.981, 13.684], [1.859, 0.022, 11.118], [10.128, 3.104, 14.926], [5.076, 0.902, 13.42], [0.508, 1.069, 16.946], [7.434, 8.574, 17.368], [6.24, 0.071, 14.402], [3.625, 9.245, 20.79], [7.017, 7.301, 16.531], [3.612, 6.479, 17.863], [5.418, 2.731, 19.323], [4.264, 1.9, 14.718], [6.849, 3.344, 17.155], [3.395, 1.207, 15.791], [9.812, 7.394, 15.861], [8.977, 2.36, 18.028], [2.167, 0.685, 15.031], [4.144, -0.035, 16.319], [0.605, 3.693, 15.915], [7.984, 2.387, 16.875], [2.928, 6.026, 16.327]]}, "run_times": ["melt and quench of 2 cells with the learned potential PET-MAD, 64 runs (171 atoms): 2,592 to 8,457 s each on 4 vCPUs (AMD EPYC, Intel Xeon).", "r²SCAN relaxation, 127 runs (171 atoms): 116 to 1,870 s each on 16 vCPUs (AMD EPYC, Intel Xeon).", "HSE06 single point, 4 runs (171 atoms): 499 to 594 s each on 16 vCPUs (AMD EPYC)."]}